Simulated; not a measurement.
{"formula": "PrRuSi", "space_group": "P4/nmm", "property": "Bader charges", "method": {"name": "r²SCAN, with Bader's analysis of the density", "program": "our DFT code", "known_error": "In our tests on ten compounds of lanthanides with 4f in the core, our DFT code's charge on the lanthanide was 0.03 to 0.08 e higher than VASP's, and no other element's differed by more."}, "notes": ["A Bader charge is not an oxidation state: in a salt it's usually smaller, and in an alloy it also counts how the atoms share the space.", "Our own script averages the atoms' charges, and gives any maximum of the density on a bond between two like atoms of a non-metal or metalloid to those atoms.", "Electrons between the atoms, as in an electride, count as an atom's unless the density has a maximum there.", "The remaining notes are on the crystal's structure and ground state.", "Pr is calculated as trivalent, with its 4f electrons held in the core, so their moment and levels are left out. Its PAW file is pslibrary's, regenerated with an added f projector that was set by agreement with VASP."], "values": {"mean_charges_e": {"Pr": 1.29, "Ru": -1.01, "Si": -0.28}, "mean_basin_volumes_Å3": {"Pr": 24.4, "Ru": 18.7, "Si": 19.9}}, "structure": {"origin_choice": 2, "cell": {"a": 4.221, "c": 7.083}, "sites": [["Pr", "2c", 0.25, 0.25, 0.3181], ["Ru", "2a", 0.75, 0.25, 0], ["Si", "2c", 0.25, 0.25, 0.8338]], "relaxed_in": "r²SCAN", "starting_structure": "a measured one from the Crystallography Open Database"}, "ground_state": {"method": "r²SCAN", "program": "our DFT code", "energy_above_hull_meV_per_atom": 0, "magnetic_order_without_4f_moments": "none"}, "run_times": {"this_property": ["Our DFT code, r²SCAN single point with Bader charges (6 atoms, 720 k-points): 33 s on 4 vCPUs (AMD EPYC)."]}}